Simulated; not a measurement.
{"formula": "Na2HgO2", "space_group": "I4/mmm", "property": "lattice thermal conductivity", "of": {"temperature_K": 600}, "method": {"name": "the phonons' Boltzmann equation with three-phonon, four-phonon and isotope scattering, and wave-like tunnelling between branches, on forces from r²SCAN", "program": "The DFT code, phono3py 4.13 and FourPhonon 1.3, with our own scripts for the force constants", "known_error": "In our test of r²SCAN near 300 K on 7 crystals with such strongly damped phonons, it was typically a factor of 1.4 from the measured value, and mostly too low."}, "notes": ["The conductivity is a mean over directions, for the perfect lattice as it is at 0 K, whether or not that survives to this temperature.", "The force constants were fitted to the forces in 102 randomly displaced supercells, with Born charges found by perturbation theory with r²SCAN.", "The strongest bonds set the cubic forces' share, which says little of a loosely held atom.", "The carriers' medians are weighted by the heat that each mode carries, and that of the free path needn't be the product of the other two. These medians follow whichever modes still carry the heat, so more scattering can raise them.", "Branches are counted from the lowest at each wavevector.", "The phonons' mesh has 2,890 wavevectors, and a listed mode's share of the heat is that of all its equivalent wavevectors together. The modes nearest Γ also stand for the longer waves that the mesh misses, so their shares, and those of the lowest frequencies, depend on the mesh. The four-phonon rates are sampled at random, so the lifetime and share of a mode that is scattered mostly that way can be far off.", "Tunnelling between branches is in the conductivity, and is left out of the shares of the heat and of the medians.", "Wavevectors q are in the reciprocal axes of the conventional cell.", "The values leave out spin–orbit coupling.", "The remaining notes are on the crystal's structure and ground state.", "The gap in r²SCAN is typically 20 to 30% too narrow, by our tests."], "caution": "Some of these results are doubtful; see the notes after them.", "structure": {"cell": {"a": 3.388, "c": 13.296}, "sites": [["Na", "4e", 0, 0, 0.3229], ["Hg", "2a", 0, 0, 0], ["O", "4e", 0, 0, 0.1487]], "relaxed_in": "r²SCAN", "starting_structure": "a measured one from the Crystallography Open Database"}, "values": {"conductivity_W_per_m_K": 2.8, "conductivity_by_axis_W_per_m_K": {"a": 2.3, "b": 2.3, "c": 3.7}, "isotopically_pure_conductivity_W_per_m_K": 2.8, "conductivity_in_100_nm_grains_W_per_m_K": 2.3, "conductivity_by_axis_within_one_100_nm_grain_W_per_m_K": {"a": 1.9, "b": 1.9, "c": 3.0}, "frequency_below_which_heat_is_carried_in_100_nm_grains_cm-1": {"50%": 65, "90%": 219}, "percent_of_heat_by_the_lowest_three_branches_in_100_nm_grains": 64, "lattice_thermal_diffusivity_mm2_per_s": 1.1, "isochoric_heat_capacity_MJ_per_m3_K": 2.61, "heat_carriers": {"median_free_path_nm": 11, "median_speed_km_per_s": 2.1, "median_lifetime_ps": 4.8, "percent_of_heat_capacity_that_carries_half_the_heat": 1.9}, "frequency_below_which_heat_is_carried_cm-1": {"50%": 56, "90%": 193}, "percent_of_heat_by_frequency_cm-1": {"0 to 50": 44, "50 to 100": 30, "100 to 150": 9, "150 to 200": 7, "200 to 250": 4, "250 to 300": 2, "over 300": 4}, "percent_of_heat_by_branch": {"1": 24, "2": 21, "3": 26, "4": 8, "5": 5, "6": 3, "7 to 15": 13}, "modes_that_carry_the_most_heat": [{"branch": 3, "at": "q = (1/17, 0, 1/5)", "equivalent_wavevectors": 8, "frequency_cm-1": 30, "speed_km_per_s": 4.8, "lifetime_ps": 18, "percent_of_heat": 3.9}, {"branch": 1, "at": "q = (1/17, 0, 0)", "equivalent_wavevectors": 4, "frequency_cm-1": 8, "speed_km_per_s": 1.5, "lifetime_ps": 200, "percent_of_heat": 2.8}, {"branch": 1, "at": "q = (1/17, 1/17, 1/5)", "equivalent_wavevectors": 8, "frequency_cm-1": 20, "speed_km_per_s": 2.1, "lifetime_ps": 56, "percent_of_heat": 2.1}, {"branch": 2, "at": "q = (1/17, 1/17, 0)", "equivalent_wavevectors": 4, "frequency_cm-1": 18, "speed_km_per_s": 2.1, "lifetime_ps": 70, "percent_of_heat": 1.5}, {"branch": 1, "at": "q = (0, 0, 1/5)", "equivalent_wavevectors": 2, "frequency_cm-1": 8, "speed_km_per_s": 1.6, "lifetime_ps": 260, "percent_of_heat": 1.5}, {"branch": 2, "at": "q = (0, 0, 1/5)", "equivalent_wavevectors": 2, "frequency_cm-1": 8, "speed_km_per_s": 1.6, "lifetime_ps": 260, "percent_of_heat": 1.5}, {"branch": 3, "at": "q = (1/17, 0, 0)", "equivalent_wavevectors": 4, "frequency_cm-1": 21, "speed_km_per_s": 3.4, "lifetime_ps": 20, "percent_of_heat": 1.4}, {"branch": 1, "at": "q = (1/17, 1/17, 2/5)", "equivalent_wavevectors": 8, "frequency_cm-1": 25, "speed_km_per_s": 2.1, "lifetime_ps": 42, "percent_of_heat": 1.4}], "heat_capacity_weighted_anharmonic_linewidth_percent_of_frequency": 7.5, "that_linewidth_without_four_phonon_scattering_percent": 4.6, "cubic_forces_at_classical_thermal_displacements_percent_of_harmonic": 28, "four_phonon_percent_of_heat_carrying_phonons_scattering": 24, "tunnelling_percent_of_conductivity": 9}, "ground_state": {"method": "r²SCAN", "program": "dft", "energy_above_hull_meV_per_atom": 0, "magnetic_order": "none"}, "notes_on_the_results": {"notes": ["The conductivity would be 39% higher without four-phonon scattering, and 2% lower in the relaxation-time approximation.", "Our own correction for the longest sound waves, which phono3py's mesh samples poorly, gives 7% of the conductivity.", "The grains' walls are taken to scatter every phonon. The conductivity in grains includes 0.26 W/(m K) of tunnelling, which was calculated again with the walls' scattering added to the modes' widths. The values by axis within one grain include tunnelling.", "Tunnelling isn't calculated again for the mean values without four-phonon scattering and with one isotope of each element, but is held at 0.26 W/(m K).", "By the fitted force constants, the lowest optical mode at Γ is 113 cm⁻¹, moving the atoms mostly perpendicular to c, with 55% of its kinetic energy on O and 45% on Na; and the lowest mode of the waves that double the cell, at the zone-boundary point q = (0, 0, 1), is 46 cm⁻¹, moving the atoms mostly perpendicular to c, with 90% of its kinetic energy on Hg. A mode can be low because its atoms are heavy, so these shares needn't show which atom is held most loosely.", "At 600 K its phonons are strongly damped. Heat then also shifts their frequencies, which is left out, and can change the value by a third or more.", "A separate calculation of its harmonic spectrum, by frozen waves, found no imaginary mode at its own wavevectors.", "The remaining notes are on the crystal's structure and ground state.", "Learned potentials relaxed some other structures of this formula and put them higher, and DFT didn't calculate them, so one may still be lower."]}, "run_times": {"this_property": ["Drawing of randomly displaced supercells: 1 s on 4 vCPUs (Intel Xeon).", "r²SCAN single point, 106 runs: from 6 s (20 atoms, 2×2×2 k-mesh) to 21 s (25 atoms, 16 k-points) on 4 vCPUs, summing to 21 min.", "r²SCAN DFPT permittivity and Born charges with their ground state (5 atoms, 243 k-points, further k-points of its own for the field's response): 14 s on 4 vCPUs (AMD EPYC).", "phono3py and FourPhonon, phonon Boltzmann transport with three-phonon scattering and randomly sampled four-phonon processes, after a fit of force constants to given forces (5 atoms, 2,890 three-phonon q-points): 2.9 min on 16 vCPUs (AMD EPYC).", "Together these used 2.2 vCPU-hours."]}}